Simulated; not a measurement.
{"molecule": "CF2I2", "what": "The cross section and rate for the ionisation of difluorodiiodomethane by electrons, with its polarisability, in the gas", "formula": "CF2I2", "about": "Each species is calculated as one molecule in vacuum, in its lowest form found. Molecules are chosen to fill series, and some have never been made.", "series": ["The ions of MF2I2, in the gas", "The ions of CI2X2, in the gas", "The ions of CF2X2, in the gas", "The ions of CFₙI2, in the gas", "The ions of CF₄₋ₙIₙ, in the gas", "The ions of CF2Iₙ, in the gas"], "method": {"structure": "The lowest form found of the neutral, a singlet, from starts that the learned potential OrbMol-v2 proposed. It was relaxed in ωB97X-D3(BJ), in PySCF.", "cross_section": "The binary-encounter-Bethe (BEB) model of Kim and Rudd (Phys. Rev. A 50, 3954), a formula with no fitted constant, on the binding and kinetic energies of Hartree–Fock orbitals from PySCF 2.15.1. Those are in def2-TZVP. The level with the largest share (92%) of the orbital that ωB97X-D3(BJ)'s ion lacks is moved to ωB97M-V's vertical ionisation energy, as is any that lies above that, and the others keep Hartree–Fock's energies, which are often too deep. The rates depend strongly on those levels, so they're rougher than the peak. It's the total over all the ions that a collision gives, but leaves out excitation followed by autoionisation. Orbitals of like energies are listed together. Atoms beyond Ne have that basis uncontracted, and SBKJC core potentials, after Huo and Kim (Chem. Phys. Lett. 319, 576). Ionisation from those cores is left out.", "on_G₀W₀'s_levels": "The same sum, on ωB97X-D3(BJ)'s orbitals in that basis, with their binding energies from PySCF's G₀W₀ (density-fitted, by analytic continuation), and with no level moved. Each estimates a band of the photoelectron spectrum, without spin–orbit coupling, though beyond about 20 eV a real band often breaks up into satellites. Levels that DFT puts deeper than 40 eV only keep DFT's energies, and are marked so. A level's make-up is Löwdin's, in the free atoms' orbitals.", "dipole_and_polarisability": "ωB97M-V without its VV10 term, in PySCF, with all electrons in x2c-TZVPPall and diffuse functions. The polarisability is the electronic part alone, from the dipole in small static fields."}, "checks_against_measurements": ["On 13 measured peak cross sections of main-group molecules (etchants, CO2 and halides of Si, Ga, Ge and Sn), BEB on Hartree–Fock's levels is off by a mean of 1.54 Å² (20.6%), and it misses the limits that were set beforehand (20% in values, 50% in their differences, and 85% of those with the right sign). Its mean signed error is -9.8%, and its largest is 3.71 Å². Its differences between related molecules are 38% off, and 10 of the 11 that are clearly not zero have the right sign. On those 13, BEB on G₀W₀'s levels is off by 22.7%, and misses the limits too. On 7 more (alcohols, oxides of nitrogen and C2H2), which are too few to judge, the two are off by 12.5% and 20.6%, or 16.1% and 19.5% with a rough value for SiMe4.", "The rates, and the cross sections away from the peak, aren't checked.", "On 240 measured photoelectron bands up to 20 eV, of 50 small closed-shell molecules with no metal (matched in order), G₀W₀ is off by a mean of 0.24 eV (1.6%) and at most 1.0 eV, which passes the limit of 3% that was set beforehand. On 58 measured first bands of closed shells, many with heavy atoms, G₀W₀ is off by a mean of 0.15 eV (1.3%) and at most 0.5 eV, which passes the limit of 3% that was set beforehand. Radicals' aren't checked.", "On 16 measured polarisabilities (of hydrides, halides, three metallocenes and OsO4), ωB97M-V is off by a mean of 0.31 Å³ (3.6%), which passes the limit of 6% that was set beforehand, as do its trends. It had no case like this one, so this counts as unchecked."], "vertical_ionisation_energy_eV": {"ωB97M-V": 9.7, "PBE0-D3(BJ)": 9.44, "r²SCAN-D4": 9.32, "B2GP-PLYP-D3(BJ)": 9.56, "CCSD(T)": 9.68}, "Hartree–Fock_orbitals_[binding_eV,kinetic_eV,electrons]": [[10.2, 14.8, 2, "moved to the ionisation energy"], [10.6, 14.9, 2], [11.2, 15.2, 2], [11.5, 14.3, 2], [12.6, 36.8, 2], [16.0, 45.4, 2], [18.4, 92.4, 2], [19.3, 87.3, 2], [20.9, 65.3, 4], [22.0, 77.5, 2], [24.2, 52.8, 2], [25.4, 16.5, 2], [28.1, 42.6, 2], [44.9, 105.6, 2], [46.7, 95.0, 2], [313.3, 436.6, 2], [717.2, 1013.4, 4]], "BEB_cross_section_Å²": {"10 eV": 0.0623, "12 eV": 0.91, "15 eV": 2.96, "20 eV": 5.73, "30 eV": 9.39, "50 eV": 12.2, "70 eV": 12.6, "100 eV": 12.1, "200 eV": 9.51, "500 eV": 5.6, "1000 eV": 3.4}, "its_peak": {"eV": 68, "Å²": 12.6}, "BEB_rate_coefficient_for_Maxwellian_electrons_m³_per_s": {"kT = 2 eV": {"value": 4.7e-16, "with_the_methods'_highest_and_lowest_ionisation_energies": [4.7e-16, 5.3e-16]}, "kT = 3 eV": {"value": 3.6e-15, "with_the_methods'_highest_and_lowest_ionisation_energies": [3.6e-15, 3.9e-15]}, "kT = 5 eV": {"value": 2.1e-14, "with_the_methods'_highest_and_lowest_ionisation_energies": [2.1e-14, 2.2e-14]}, "kT = 10 eV": {"value": 9.9e-14, "with_the_methods'_highest_and_lowest_ionisation_energies": [9.9e-14, 1e-13]}}, "on_G₀W₀'s_levels": {"G₀W₀_levels_[binding_eV,kinetic_eV,electrons,make-up]": [[9.9, 15.0, 2, "100% I 5p"], [10.3, 16.1, 2, "98% I 5p"], [10.8, 17.2, 2, "94% I 5p"], [11.0, 14.9, 2, "97% I 5p"], [11.9, 44.9, 2, "49% I 5p, 30% F 2p"], [14.7, 57.1, 2, "48% F 2p, 29% I 5p"], [15.8, 92.5, 2, "98% F 2p"], [16.4, 87.1, 2, "98% F 2p"], [18.3, 58.7, 4, "60% F 2p"], [19.8, 79.7, 2, "76% F 2p"], [21.6, 60.9, 2, "47% F 2p, 30% I 5s"], [22.4, 14.1, 2, "75% I 5s, 21% C 2p"], [24.3, 35.0, 2, "45% I 5s, 22% C 2s"], [38.3, 106.1, 2, "82% F 2s"], [40.1, 93.6, 2, "72% F 2s"], [286.7, 436.0, 2, "100% C 1s", "DFT's"], [675.4, 1012.8, 4, "100% F 1s", "DFT's"]], "BEB_cross_section_Å²": {"10 eV": 0.0206, "12 eV": 1.07, "15 eV": 3.22, "20 eV": 6.25, "30 eV": 10.4, "50 eV": 13.4, "70 eV": 13.8, "100 eV": 13.3, "200 eV": 10.4, "500 eV": 6.14, "1000 eV": 3.73}, "its_peak": {"eV": 68, "Å²": 13.8}, "BEB_rate_coefficient_for_Maxwellian_electrons_m³_per_s": {"kT = 2 eV": 5.2e-16, "kT = 3 eV": 4e-15, "kT = 5 eV": 2.3e-14, "kT = 10 eV": 1.1e-13}, "agreement": "Its first level, at 9.89 eV, is within 1% of ωB97M-V's vertical ionisation energy without its spin–orbit shift. Its peak is 10% above that on Hartree–Fock's levels, and its rate at kT = 3 eV is 10% above theirs."}, "in_ωB97M-V": {"dipole_moment_D": 0.95, "mean_polarisability_Å³": 12.5}, "atoms_in_ωB97X-D3(BJ)_Å": "C 0.000 0.000 0.000; F -0.657 -1.156 -0.160; F -0.905 0.987 -0.050; I 0.955 0.012 1.906; I 1.398 0.243 -1.591", "run_times": ["ωB97X-D3(BJ) relaxations of a neutral species, with its vibrations, and its single points in four functionals and with spin–orbit coupling, and its ions at that structure, its Hartree–Fock orbitals and its dipole in small fields, in PySCF (5 atoms): 358 s on 8 vCPUs (AMD EPYC).", "ωB97X-D3(BJ) single points of a neutral and its cation, with the neutral's Hartree–Fock orbitals and G0W0 levels, in PySCF (5 atoms): 61 s on 4 vCPUs (AMD EPYC)."]}